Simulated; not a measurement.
{"formula": "Zr2GeAs", "space_group": "R-3m", "property": "Bader charges", "method": {"name": "r²SCAN, with Bader's analysis of the density", "program": "our DFT code", "known_error": "In our tests on over 100 crystals, our DFT code's and VASP's mean charges of an element differed by 0.01 e in the median, and by about 0.3 e at most, in perchlorates, where our DFT code's match a calculation with all the electrons."}, "notes": ["A Bader charge is not an oxidation state: in a salt it's usually smaller, and in an alloy it also counts how the atoms share the space.", "Our own script averages the atoms' charges, and gives any maximum of the density on a bond between two like atoms of a non-metal or metalloid to those atoms.", "Electrons between the atoms, as in an electride, count as an atom's unless the density has a maximum there."], "values": {"mean_charges_e": {"Zr": 1.64, "Ge": -1.66, "As": -1.61}, "mean_basin_volumes_Å3": {"Zr": 14.7, "Ge": 26.0, "As": 26.4}}, "structure": {"cell": {"a": 3.864, "c": 18.96}, "sites": [["Zr", "6c", 0, 0, 0.2511], ["Ge", "3a", 0, 0, 0], ["As", "3b", 0, 0, 0.5]], "relaxed_in": "r²SCAN", "starting_structure": "a calculated one from the Alexandria database"}, "ground_state": {"method": "r²SCAN", "program": "our DFT code", "energy_above_hull_meV_per_atom": 22, "magnetic_order": "none"}, "run_times": {"this_property": ["Our DFT code, r²SCAN single point with Bader charges (4 atoms, 2,916 k-points): 18 s on 4 vCPUs (AMD EPYC)."]}}